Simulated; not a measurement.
{"formula": "SnP3O9", "space_group": "P312", "property": "relaxed structure and formation energy", "method": {"name": "r²SCAN", "program": "dft", "known_error": "On oxides and halides in our tests, it missed measured formation enthalpies by 0.07 eV per atom and volumes by 1% on average. Its competing phases and elements may have used one too. Put on one zero, their energies agreed within 0.13 meV per atom in nine of ten, but about one magnetic run in fifty ended in another state."}, "notes": ["A learned potential took the relaxation's first steps, and DFT finished it. No distortion of lower symmetry was looked for, except any that an order of spins or orbitals brings, so the crystal may be unstable against one.", "The values with spin–orbit coupling rest on a further run, with no atom moved. All the others leave it out.", "The hull is built from a list of measured and predicted phases of these elements, in the same method. Most of those were relaxed by a learned potential and then loosely by DFT, which in a few left the potential's cell as it was.", "A label such as Sn1 counts that element's sites, in the structure's order.", "The formation energy is relative to grey Sn, black P (measured enthalpies usually start from red P or else from white P, which lies higher) and O₂ molecules.", "The relaxed crystal is itself among the listed phases, one from the Materials Project.", "The gap in r²SCAN is typically 20 to 30% too narrow, by our tests."], "structure": {"cell": {"a": 6.854, "c": 10.44}, "sites": [["Sn", "1a", 0, 0, 0], ["Sn", "1b", 0, 0, 0.5], ["P", "6l", 0.1238, 0.3957, 0.2786], ["O", "6l", 0.0542, 0.3056, 0.1485], ["O", "6l", 0.102, 0.4881, 0.6963], ["O", "6l", 0.2443, 0.0014, 0.39]], "relaxed_in": "r²SCAN", "before_relaxation": {"source": "a calculated one from the Materials Project", "space_group": "P312", "cell": {"a": 6.83, "c": 10.415}, "sites": [["Sn", "1a", 0, 0, 0], ["Sn", "1b", 0, 0, 0.5], ["P", "6l", 0.1222, 0.3958, 0.2781], ["O", "6l", 0.0517, 0.3056, 0.1481], ["O", "6l", 0.1027, 0.4873, 0.6972], ["O", "6l", 0.2457, 0.0024, 0.3897]]}}, "values": {"formation_energy_eV_per_atom": -2.144, "energy_above_hull_meV_per_atom": 34, "cohesive_energy_eV_per_atom": 5.14, "band_gap_eV": 3.81, "gap_is_direct": true, "least_direct_gap_eV": 3.81, "density_g_per_cm3": 2.78, "volume_Å3_per_atom": 16.34, "magnetic_order": "none", "formation_energy_with_spin_orbit_eV_per_atom": -2.141, "band_gap_with_spin_orbit_eV": 3.8, "least_direct_gap_with_spin_orbit_eV": 3.8, "dimensions_of_bonding": 3, "is_polar": false, "nearest_neighbours_Å": {"P–O": 1.47, "Sn–O": 2.03}, "neighbours": {"Sn1": "6 O at 2.48 Å [SnO₆ octahedron, angles 85 to 106°]", "Sn2": "6 O at 2.03 Å [SnO₆ octahedron]", "P": "4 O (1 at 1.47, 1 at 1.51 and 2 at 1.60 Å)", "O1": "1 P at 1.47 Å and 1 Sn at 2.48 Å (P–O–Sn 144°)", "O2": "2 P at 1.60 Å (132° apart)", "O3": "1 P at 1.51 Å and 1 Sn at 2.03 Å (P–O–Sn 140°)"}, "lowest_mixture_of_other_formulas": [{"formula": "SnP2O7", "space_group": "P-1", "share_of_atoms": 0.769, "formation_energy_eV_per_atom": -2.238, "structure_is_from": "the Materials Project"}, {"formula": "P2O5", "space_group": "Pnma", "share_of_atoms": 0.215, "formation_energy_eV_per_atom": -2.118, "structure_is_from": "the Materials Project"}, {"formula": "P", "share_of_atoms": 0.015}], "energy_above_that_mixture_meV_per_atom": 34}, "notes_on_the_results": {"notes": ["Through its 6 O, each Sn shares corners with 6 P. Through its 4 O, P shares corners with 2 Sn and 2 P (P–O–P 132°).", "Learned potentials relaxed some other structures of this formula and put them higher, and DFT didn't calculate them, so one may still be lower. The nearest are in space groups P-1, P2_12_12_1 and P-6c2, and are estimated to lie about 40, 40 and 55 meV per atom higher.", "No moments survive from a start with parallel spins.", "The band gap is direct, at A. The valence bands are as high at L, to within 0.01 eV."]}, "run_times": {"relaxation_and_ground_state": ["The learned potential PET-MAD, first guess at the structure, which DFT may not use (26 atoms): 15 s on 4 vCPUs (AMD EPYC).", "r²SCAN single point, 2 runs (26 atoms): 17 s (18 k-points) and 38 s (24 k-points, spin-polarised) on 4 vCPUs (AMD EPYC).", "r²SCAN single point (26 atoms, 144 k-points): 15 s on 16 vCPUs (AMD EPYC).", "r²SCAN relaxation (26 atoms, 24 k-points, 11 steps): 18 s on 16 vCPUs (AMD EPYC).", "r²SCAN single point with band energies (26 atoms, 24 k-points, bands at 25 k-points): 13 s on 16 vCPUs (AMD EPYC).", "r²SCAN single point with band energies (26 atoms, 24 k-points, bands at 15 k-points): 32 s on 4 vCPUs (AMD EPYC).", "r²SCAN+SOC single point with band energies (26 atoms, 18 k-points, bands at 10 k-points): 27 s on 16 vCPUs (AMD EPYC).", "Together these used 26 vCPU-minutes."]}}